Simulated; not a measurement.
{"formula": "K3ScNp2Te6", "space_group": "C2/m", "property": "magnetic ground state among collinear orders", "method": {"name": "r²SCAN+rVV10", "program": "dft", "known_error": "On compounds of Ce, Yb and the actinides in our tests, it told rightly whether a magnet has a net moment or is an antiferromagnet in 29 of 41, and gave moments to 30 of 43 that have no magnetic order."}, "notes": ["The moments are spins alone, and a site's is that within a sphere whose radius is about 0.4 of its atom's shortest bond.", "A label such as Te1 counts that element's sites, in the structure's order.", "The values with spin–orbit coupling rest on a further run, with no atom moved and the spins started along c. All the others leave it out. A small change in an actinide's spin doesn't show that the coupling matters little.", "A partly filled 5f shell has several states in r²SCAN, and a calculation can end in one that is up to 0.1 eV per atom above the lowest, with another gap and another ranking of the magnetic orders.", "The moments on neptunium are the spins alone, without the orbital moment, which opposes the spin and is usually as large or larger. The real moments on neptunium, and their order, may be quite different, or they may vanish.", "With moments on an open 5f shell, the gap in r²SCAN+rVV10 was typically one to two thirds of HSE06's in our tests, both without spin–orbit coupling, which may narrow them.", "With spin–orbit coupling a gap in r²SCAN+rVV10 is usually too narrow, so it needn't be nearer the real one than the gap without."], "caution": "Some of these results are doubtful; see the notes after them.", "values": {"magnetic_order": "antiferromagnetic", "kind_of_order_is_decided_in_this_method": true, "net_moment_μB_per_formula_unit": 0.0, "site_moments_μB": {"Np": [3.84, -3.84], "Te1": [0.03, -0.03], "Te2": [0.03, -0.03, 0.0]}, "with_spin_orbit": {"sizes_of_spin_moments_μB": {"Np": 3.7}}, "without_it_on_the_same_k_points": {"sizes_of_spin_moments_μB": {"Np": 3.84}}}, "structure": {"cell": {"a": 7.764, "b": 13.479, "c": 8.494, "beta": 107.91}, "sites": [["K", "2a", 0, 0, 0], ["K", "4g", 0, 0.3278, 0], ["Sc", "2d", 0, 0.5, 0.5], ["Np", "4h", 0, 0.1655, 0.5], ["Te", "4i", 0.2548, 0, 0.7126], ["Te", "8j", 0.2279, 0.3418, 0.7102]], "relaxed_in": "r²SCAN+rVV10", "starting_structure": "a calculated one from the Alexandria database"}, "ground_state": {"method": "r²SCAN+rVV10", "program": "dft", "energy_above_hull_meV_per_atom": 0}, "notes_on_the_results": {"notes": ["By their coarse meshes of k-points, the list's energies can be several meV off.", "Spins are parallel out to 4.46 Å, and opposed in half of the Np–Np pairs at 4.50 Å. The spins form (110) layers 2.1 to 4.3 Å apart, two up and two down.", "This is the lowest state found from 12 collinear starts. The list's distances and energies, per Np, are from rougher runs with fewer k-points, on the structure relaxed from parallel spins. With the two compared states relaxed and with the full k-points, this state lies 13.9 meV per Np below parallel spins. The list leaves out further states, from −15.2 up.", "In its magnetic order, a distortion strains the crystal by up to 0.3%, which is averaged out in the structure that is given.", "The ground state's band edges weren't searched for again with spin–orbit coupling, so its gap with that may be too wide."]}}